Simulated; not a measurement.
{"title": "A matched pair for the selective deposition of HfO₂: HfCl₄, with AcOH as the inhibitor, on Cu(111) and on SiOCH", "precursor": "HfCl₄ [hafnium tetrachloride]", "inhibitor": "AcOH [acetic acid]", "co-reactant": "H₂O [water]", "series": ["Selective deposition: each precursor, after AcOH [acetic acid], on two surfaces. The first is bare Cu(111), and the second is methylated amorphous SiO₂ (a model of SiOCH), with 2.8 Si–CH₃ and 1.4 OH per nm²", "Selective deposition: HfCl₄ [hafnium tetrachloride], after each inhibitor, on two surfaces. The first is bare Cu(111), and the second is methylated amorphous SiO₂ (a model of SiOCH), with 2.8 Si–CH₃ and 1.4 OH per nm²", "Selective deposition: HfCl₄ [hafnium tetrachloride], after AcOH [acetic acid], on two surfaces. The first is bare Cu(111), and the second is each member in turn"], "method": "Plane-wave PAW DFT, on periodic slabs. Learned potentials quenched any glass and proposed the poses and paths, and r²SCAN+rVV10 refined the lowest, so it gives the structures, bond lengths and charges. The other functionals' energies are single points on those structures, with hybrids only where the slab has a gap. A lower pose or path may exist, and only a few sorts of first reaction were searched. On a layer those were up to three sorts at what is left of the surface, and one attack on the inhibitor.", "known_errors": "Such calculations failed our test of whether they predict a measured selectivity. A kinetic rule, which we fixed beforehand, turned their energies into a call of growth on one surface, on the other, or with no selectivity. It was right for 22 of 50 published cases (44%), where always saying “no selectivity” is right for 25. Of the 25 selective cases it got 6 and had 3 backwards, and it called 9 of the other 25 selective. Where all the functionals agreed it was right for 19 of 38. On 24 further cases it got 11, as does that same guess. This tests the slabs, the energies and that rule together, and says nothing of any one energy's accuracy. The simpler comparisons of rates that are given here weren't tested themselves, and neither they nor the methods' agreement should be read as a forecast of whether or where a film grows. Each surface is one small, ideal patch, which is taken to stay as it is. A rate is that of the most reactive site that was found, however scarce, so a face with few such sites can seem as reactive as one with many. Steps, grain boundaries, dirt, later reactions, the precursor's decomposition in the gas and the growth of nuclei are left out, so a ratio of first steps' rates isn't a film's selectivity. This method's transition states missed our check against measurements: r²SCAN+rVV10 put 18 of 19, mostly of small molecules on silicon and metals, lower against the gas than experiments do, and was off by 0.38 eV on average (76% of their mean size, or 3.7 decades in a rate at 250 °C), and rev-vdW-DF2 by 0.30 eV (59%). A second check judged r²SCAN+rVV10's mean errors by pass marks that we fixed beforehand. Its measurements are mostly of small molecules, and its desorptions mostly of weakly bound ones, near 200 K. The 55 free-energy barriers to desorption from metals were 22% off, mostly too high, which passes, but is no better than guessing one value for all (rev-vdW-DF2 was 30% off, mostly too low, and misses). Without Au and Ag r²SCAN+rVV10's error is 32%, which would miss. The 31 on bare oxides and graphite were 18% off, which passes (rev-vdW-DF2 was 29% off, and misses). The 20 prefactors of desorption were 1.5 decades off, mostly too high, which only just passes, but is no better than guessing one value for all. The 16 free-energy barriers to a first reaction on metals were 26% off, mostly too low, which misses (rev-vdW-DF2 was 26% off, mostly too low, and misses). The 14 free-energy barriers to a layer's decomposition on metals were 51% off, mostly too high, which misses, and is no better than guessing one value for all (rev-vdW-DF2 was 50% off, and misses). The worst was four times too high, in a perfect layer that left its fragments no free site, and 3 more layers gave no value. The 10 chances that a precursor reacts at a collision were 4.2 decades off, too high in 8, which misses, and is no better than guessing one value for all (rev-vdW-DF2 was 4.0 decades off, too high in 8, and misses). About half of those references are our estimates from the dose that saturates a face, whereas the calculation is for its best site. The 12 chances that H₂ or CH₄ reacts at a collision with a metal were 1.6 decades off, too high in 12, which passes (rev-vdW-DF2 was 1.0 decades off, too high in 10, and passes). The 43 full layers' densities were 27% off, which misses. On metals the outcome was right for 42 of 43 molecules that react on heating, and 18 of 27 that leave whole, which misses. Another 5 of its slowest cases hadn't ended. No rate was checked for a precursor of Mo, Ru or Hf, on a native oxide, or for any precursor on a layer. The SiOCH slab may not be in its lowest form. ", "definitions": "Energies are electronic ones, in eV, with no zero-point term. A binding energy, a top and a reaction energy count from the surface and the molecule apart, and are negative where they lie lower. A reaction's top is its highest saddle, or what stands in for one, and its products may lie higher still. Its barrier is that top above the whole molecule's bound state, as it's given. No barrier was searched between that state and the gas or a path's start, so the desorption barrier is taken as the binding's size. A reaction's values are those of the site where its path was followed, and its product may lie lower at another. A table of the fastest reaction's rates takes each method's own fastest at each temperature. But on a layer each reaction's way in from the gas was followed too, and gives the top where it's the harder step. A layer's loss counts from the intact layer, with any co-reactant apart. It's that of one of the better-held molecules, so a weaker one may go sooner, and the last ones later. A method that has no value for it is given r²SCAN+rVV10's in the fates. Those and the uptakes are a freshly dosed layer's, before any co-reactant. A star marks what is bound to the surface, and ·H a molecule or ligand that has taken up a hydrogen.", "rates": {"about": "Rates are by transition-state theory, from each named method's energies on r²SCAN+rVV10's structures, with a value for each temperature. The spread is the range of the methods' logarithms. rev-vdW-DF2 and optB88-vdW are close kin, so their agreement shows little. Gases are ideal, with their translation, rigid rotation, symmetry number and spin. Calculated vibrations are r²SCAN+rVV10's harmonic ones, of the whole molecule and of the surface's light atoms that it engages. A small imaginary one counts as real, and any under 50 cm⁻¹ is raised to that. Vibrations from the clean face are r²SCAN+rVV10's harmonic ones for the same sort of state without the inhibitor, so they leave out any entropy that crowding takes. Estimated vibrations come from a rule of ours, which turns a gas's rigid motions into soft vibrations and is fitted to calculated ones, so their prefactors are only typical ones. On 919 calculated states, most of them outside that fit, it misses the free energy's thermal part by 12% on average (about 13-fold in a rate at 280 °C), and by far more with bulky ligands, so it's shifted to match a like calculated state where there is one. Every site is taken to cover 0.2 nm², to match the calculated one, to ignore its neighbours and to trap each molecule that strikes it while it's empty. Desorption follows from that by detailed balance. “At once” marks a constant over kT/h, about 10¹³ s⁻¹, where this theory fails and no spread is given. A reaction's rate is how fast an unreacted site is converted for good, if that were its only reaction. A product can fall back until its by-product leaves, or until a further step uses it up, which is assumed to take a second. Only the time that a site spends unreacted is counted, so a rate can exceed that step's. A layer's group that leaves as a molecule counts as lost only once it's in the gas. An H atom that splits off an arriving molecule on a metal is assumed not to return. The rate includes the wait for a molecule, so it can't exceed the collisions, and methods that all reach that limit may still differ on the barrier. Tunnelling, other conformers and a weakly bound molecule's free gliding are left out, so the spread isn't the whole error. These are single steps on an ideal face, and not rates of growth.", "celsius": [150, 250, 350], "pressures_Pa": {"precursor": 10, "inhibitor": 100, "co-reactant": 100}}, "surfaces": {"Cu(111)": {"is": "bare Cu(111)", "work_function_eV": {"r²SCAN+rVV10": 4.93}}, "SiOCH": {"is": "methylated amorphous SiO₂ (a model of SiOCH), with 2.8 Si–CH₃ and 1.4 OH per nm²", "note": "This is one patch of 1.5 nm² of one glass, whose sites differ from each other and from other patches'. It has strained small rings, and hollows about 5 Å deep. Its methyls are all on top, where a real low-k film also has them inside, and often pores.", "slab's_band_edges_from_the_vacuum_eV": {"r²SCAN+rVV10": {"highest_filled": -7.73, "lowest_empty": -1.43}, "HSE06-D3(BJ)": {"highest_filled": -8.57, "lowest_empty": -1.24}}}}, "precursor_on_the_clean_surfaces": {"Cu(111)": {"cell": "0.88 nm², 64 atoms before the gas, 4×4 k-points and 510 eV", "whole_molecule": {"held_by": "4 bonds between its Hf and the face's Cu and 3 bonds between its Cl and the face's Cu", "shortest_distances_Å": {"its Hf to the face's Cu": 2.51, "its Cl to the face's Cu": 2.43}, "its_most_stretched_bond": "Hf–Cl, by 8%", "bader_charge_of_the_bound_molecule_e": -0.3, "binding_energy_eV": {"r²SCAN+rVV10": -1.24, "rev-vdW-DF2": -0.72, "optB88-vdW": -0.78, "spread": "0.52 eV (42%)"}, "vibrations": "calculated", "desorption": {"log10_prefactor_per_second_at_250_C": 16.5, "log10_rate_constant_per_second": {"r²SCAN+rVV10": [3.0, 5.6, 7.4], "rev-vdW-DF2": [9.2, 10.6, 11.6], "optB88-vdW": [8.5, 10.1, 11.1], "spread": [6.2, 5.0, 4.2]}}}, "fastest_reaction_by_r²SCAN+rVV10_at_250_C": {"equation": "HfCl₄ → HfCl₃* + Cl*", "doubts": ["Some of these results are doubtful; see the notes after them."], "sort": "scission of its Hf–Cl bond", "lengths_at_its_top_Å": {"Hf–Cl, parting": 2.95}, "bader_charge_of_the_gas's_atoms_at_its_end_e": -0.21, "reaction_energy_eV": {"r²SCAN+rVV10": -1.19, "rev-vdW-DF2": -0.71, "optB88-vdW": -0.77, "spread": "0.48 eV (40%)"}, "vibrations": "calculated", "log10_prefactor_per_second_at_250_C": 12.8, "notes_on_the_results": {"doubts": ["By r²SCAN+rVV10 at 250 °C its product mostly falls back, so its rate rests on the assumed further step, and would be higher if that is quicker, as when its parts move apart on the metal or one of them desorbs."]}}}, "SiOCH": {"cell": "1.45 nm², 109 atoms before the gas, 1×1 k-points and 540 eV", "whole_molecule": {"held_by": "2 bonds between its Hf and the face's O and 1 hydrogen bond between its Cl and the face's H", "shortest_distances_Å": {"its Hf to the face's O": 2.38, "its Cl to the face's H": 2.38}, "its_most_stretched_bond": "Hf–Cl, by 6%", "bader_charge_of_the_bound_molecule_e": -0.06, "binding_energy_eV": {"r²SCAN+rVV10": -0.98, "rev-vdW-DF2": -0.8, "optB88-vdW": -1.02, "HSE06-D3(BJ)": -1.08, "ωB97M-V": -1.1, "spread": "0.30 eV (31%)"}, "vibrations": "calculated", "desorption": {"log10_prefactor_per_second_at_250_C": 16.8, "log10_rate_constant_per_second": {"r²SCAN+rVV10": [6.3, 8.3, 9.6], "rev-vdW-DF2": [8.4, 10.0, 11.1], "optB88-vdW": [5.8, 7.9, 9.3], "HSE06-D3(BJ)": [5.1, 7.3, 8.8], "ωB97M-V": [4.9, 7.2, 8.7], "spread": [3.5, 2.8, 2.4]}}}, "fastest_reaction_by_r²SCAN+rVV10_at_250_C": {"equation": "O–H* + HfCl₄ → O–HfCl₃* + HCl", "sort": "exchange of its Cl with the face's O–H", "lengths_at_its_top_Å": {"O–H, parting": 1.35, "H–Cl, forming": 1.45, "Hf–O, forming": 2.02}, "reaction_energy_with_the_by_product_in_the_gas_eV": {"r²SCAN+rVV10": -0.18, "rev-vdW-DF2": -0.17, "optB88-vdW": -0.29, "HSE06-D3(BJ)": -0.32, "ωB97M-V": -0.25, "spread": "0.15 eV (83%)"}, "the_same_with_the_product_settled_to_a_lower_form_which_the_rates_do_not_use_eV": {"r²SCAN+rVV10": -0.28, "rev-vdW-DF2": -0.26, "optB88-vdW": -0.42, "HSE06-D3(BJ)": -0.46, "ωB97M-V": -0.36, "spread": "0.20 eV (71%)"}, "desorption_barrier_of_the_by_product_eV": {"r²SCAN+rVV10": 0.34, "rev-vdW-DF2": 0.27, "optB88-vdW": 0.37, "HSE06-D3(BJ)": 0.33, "ωB97M-V": 0.35, "spread": "0.10 eV (29%)"}, "vibrations": "calculated", "log10_prefactor_per_second_at_250_C": 12.4}}}, "inhibitor_on_the_clean_surfaces": {"Cu(111)": {"cell": "0.88 nm², 64 atoms before the gas, 4×4 k-points and 540 eV", "whole_molecule": {"held_by": "1 bond between its O and the face's Cu", "shortest_distances_Å": {"its O to the face's Cu": 2.08}, "bader_charge_of_the_bound_molecule_e": -0.03, "binding_energy_eV": {"r²SCAN+rVV10": -0.67, "rev-vdW-DF2": -0.47, "optB88-vdW": -0.52, "spread": "0.20 eV (30%)"}, "vibrations": "calculated", "desorption": {"log10_prefactor_per_second_at_250_C": 16.1, "log10_rate_constant_per_second": {"r²SCAN+rVV10": [9.0, 10.4, 11.3], "rev-vdW-DF2": [11.4, 12.3, 12.9], "optB88-vdW": [10.8, 11.8, 12.5], "spread": [2.4, 1.9, 1.6]}}}, "fastest_reaction_by_r²SCAN+rVV10_at_250_C": {"equation": "AcOH → OAc* + H*, by O–H scission", "doubts": ["Some of these results are doubtful; see the notes after them."], "sort": "scission of its O–H bond", "lengths_at_its_top_Å": {"O–H, parting": 1.51}, "bader_charge_of_the_gas's_atoms_at_its_end_e": -0.95, "vibrations": "calculated", "log10_prefactor_per_second_at_250_C": 13.1, "notes_on_the_results": {"doubts": ["By r²SCAN+rVV10 at 250 °C its H could return within a second, so its rate holds only if that H is carried off."]}}, "other_reactions": [{"equation": "AcOH → C₂H₃O₂* + H*, by C–H scission"}]}, "SiOCH": {"cell": "1.45 nm², 109 atoms before the gas, 1×1 k-points and 540 eV", "doubts": ["Some of these results are doubtful; see the notes after them."], "whole_molecule": {"held_by": "1 hydrogen bond between its O and the face's H and 1 hydrogen bond between its H and the face's O", "shortest_distances_Å": {"its O to the face's H": 1.76, "its H to the face's O": 1.98}, "bader_charge_of_the_bound_molecule_e": 0.01, "binding_energy_eV": {"r²SCAN+rVV10": -0.85, "rev-vdW-DF2": -0.79, "optB88-vdW": -0.95, "HSE06-D3(BJ)": -0.86, "ωB97M-V": -0.85, "spread": "0.16 eV (19%)"}, "vibrations": "calculated", "desorption": {"log10_prefactor_per_second_at_250_C": 17.1, "log10_rate_constant_per_second": {"r²SCAN+rVV10": [8.2, 9.9, 11.1], "rev-vdW-DF2": [8.9, 10.5, 11.5], "optB88-vdW": [7.0, 8.9, 10.2], "HSE06-D3(BJ)": [8.1, 9.9, 11.0], "ωB97M-V": [8.2, 9.9, 11.1], "spread": [1.9, 1.6, 1.3]}}}, "fastest_reaction_by_r²SCAN+rVV10_at_250_C": {"equation": "OH* + AcOH → OAc* + H₂O", "sort": "condensation of its O–H with the face's O–H group", "lengths_at_its_top_Å": {"O–H, parting": 1.18, "Si–O, parting": 1.8, "H–O, forming": 1.21, "Si–O, forming": 1.83}, "reaction_energy_with_the_by_product_in_the_gas_eV": {"r²SCAN+rVV10": 0.08, "rev-vdW-DF2": 0.09, "optB88-vdW": 0.02, "HSE06-D3(BJ)": 0.06, "ωB97M-V": 0.04, "spread": "0.07 eV"}, "desorption_barrier_of_the_by_product_eV": {"r²SCAN+rVV10": 0.4, "rev-vdW-DF2": 0.36, "optB88-vdW": 0.4, "HSE06-D3(BJ)": 0.39, "ωB97M-V": 0.37, "spread": "0.04 eV (10%)"}, "vibrations": "calculated", "log10_prefactor_per_second_at_250_C": 11.6}, "other_reactions": [{"equation": "AcOH → OAc* + H*, by O–H scission, opening one of the face's Si–O bonds", "notes_on_the_results": {"doubts": ["At 250 °C its product mostly falls back."]}}], "notes_on_the_results": {"doubts": ["The search for poses also met a reacted state (AcOH → C₂H₄O₂(CH₃)*, with what it took from the face in brackets) at about -1.0 eV in r²SCAN+rVV10, below the bound molecule and every product on the surface that is given. No path to it is given, so the molecule may be held more firmly than these values and rates suggest."]}}}, "inhibitor_layers": {"Cu(111)": {"form": "a layer of C₂H₃O₂ from AcOH, held by O–Cu bonds (AcOH → C₂H₃O₂* + ½ H₂)", "molecules_in_the_cell": 10, "molecules_per_nm2": 6.7, "height_Å": 4.5, "bonds_to_the_face": {"O–Cu": {"for_each_molecule": 2.2, "mean_Å": 2.01}}, "share_of_the_face_hidden_from_above": 0.97, "widest_opening_from_above_Å": 0.6, "widest_opening_with_one_missing_Å": 2.1, "energy_of_adding_the_first_eV": {"r²SCAN+rVV10": -0.81, "rev-vdW-DF2": -0.52, "optB88-vdW": -0.62, "spread": "0.29 eV (36%)"}, "loss_by_heat": {"equation": "C₂H₃O₂* → C₂H₃O* + O*", "doubts": ["An acid's layer on a metal may also decompose by C–H scission, which wasn't searched, and so may go far sooner than this.", "Some of these results are doubtful; see the notes after them."], "reaction_energy_eV": {"r²SCAN+rVV10": 2.23, "rev-vdW-DF2": 2.28, "optB88-vdW": 2.32, "spread": "0.09 eV (4%)"}, "vibrations": "calculated and estimated", "log10_rate_of_crossing_its_top_per_molecule_per_second": {"r²SCAN+rVV10": [-14.0, -8.8, -5.3], "rev-vdW-DF2": [-14.0, -8.8, -5.3], "optB88-vdW": [-14.5, -9.2, -5.6], "spread": [0.5, 0.4, 0.3]}, "notes_on_the_results": {"doubts": ["By r²SCAN+rVV10 at 250 °C its product mostly falls back, so its rate of crossing is an upper limit on its decomposing by this path.", "In C₂H₃O₂* → C₂H₃O* + O* nothing was followed to the gas. Its products lie where the path ended, which may be far above their lowest places. So the molecule may decompose nearly as fast as it crosses that top.", "At the top of C₂H₃O₂* → CH₃* + CO₂ one of the face's Cu atoms is pulled 3.0 Å out of it. The top's energy includes that, so it isn't the reaction's on a flat face."]}}, "loss_by_H₂O": {"equation": "C₂H₃O₂* + H₂O → AcOH + OH*", "doubts": ["Some of these results are doubtful; see the notes after them."], "reaction_energy_with_the_by_product_in_the_gas_eV": {"r²SCAN+rVV10": 0.68, "rev-vdW-DF2": 0.58, "optB88-vdW": 0.72, "spread": "0.14 eV (21%)"}, "vibrations": "calculated", "log10_rate_per_molecule_per_second": {"r²SCAN+rVV10": [-0.4, 0.9, 1.3], "rev-vdW-DF2": [-1.0, -0.6, -0.3], "optB88-vdW": [-1.1, -0.4, -0.1], "spread": [0.7, 1.5, 1.6]}, "notes_on_the_results": {"doubts": ["This is of H₂O's binding. The face has rearranged under the bound molecule, in that 2 of its Cu–O bonds parted. The binding includes that, and no barrier to it was searched for."]}}}, "SiOCH": {"form": "a layer of C₂H₃O₂ from AcOH, held by O–Si bonds, in place of some of the face's OH (AcOH + OH* → C₂H₃O₂* + H₂O)", "doubts": ["Some of these results are doubtful; see the notes after them."], "molecules_in_the_cell": 1, "molecules_per_nm2": 0.7, "height_Å": 2.2, "bonds_to_the_face": {"O–Si": {"for_each_molecule": 1.0, "mean_Å": 1.66}}, "share_of_the_face_hidden_from_above": 0.12, "widest_opening_from_above_Å": 12.2, "face's_protons_left_in_the_cell": {"O–H": 1}, "energy_of_adding_the_first_eV": {"r²SCAN+rVV10": 0.01, "rev-vdW-DF2": 0.06, "optB88-vdW": -0.03, "HSE06-D3(BJ)": 0.01, "ωB97M-V": -0.04, "spread": "0.10 eV"}, "notes_on_the_results": {"doubts": ["The layer that we call full hides 12% of the face, not counting the face's own groups, and has an opening 12.2 Å wide. Molecules in another form might fill that."]}}}, "precursor_on_a_full_layer": {"Cu(111)": {"cell": "1.48 nm², with 178 atoms in the slab and its layer, 2×2 k-points and a cutoff of 540 eV", "doubts": ["Some of these results are doubtful; see the notes after them."], "whole_molecule": {"held_by": "bonding of its Hf to an inhibitor's O", "shortest_distances_Å": {"its Hf to an inhibitor's O": 2.02}, "height_of_its_Hf_above_the_undisturbed_layer's_highest_heavy_atom_Å": 2.2, "bader_charge_of_the_bound_molecule_e": -0.16, "binding_energy_eV": {"r²SCAN+rVV10": -1.05, "rev-vdW-DF2": -0.76, "optB88-vdW": -0.94, "spread": "0.29 eV (28%)"}, "vibrations": "estimated", "desorption": {"log10_prefactor_per_second_at_250_C": 16.8, "log10_rate_constant_per_second": {"r²SCAN+rVV10": [5.0, 7.3, 8.8], "rev-vdW-DF2": [8.5, 10.1, 11.2], "optB88-vdW": [6.3, 8.4, 9.7], "spread": [3.5, 2.8, 2.4]}}}, "other_reactions": [{"equation": "[C₂H₃O₂]* + HfCl₄ → Cl* + [C₂H₃O₂]HfCl₃*, where the inhibitor's group is in square brackets", "r²SCAN+rVV10": {"reaction_energy_eV": -1.38}, "notes_on_the_results": {"doubts": ["At 250 °C its product mostly falls back."]}}], "notes_on_the_results": {"doubts": ["The search moved inhibitors by up to 2.6 Å across the face, and the energies include that. No barrier to those moves was calculated, so the layer may block more than this shows."]}}, "SiOCH": {"cell": "1.45 nm², with 114 atoms in the slab and its layer, 1×1 k-points and a cutoff of 540 eV", "whole_molecule": {"held_by": "bonding of its Hf to an inhibitor's O", "shortest_distances_Å": {"its Hf to an inhibitor's O": 2.24}, "height_of_its_Hf_above_the_undisturbed_layer's_highest_heavy_atom_Å": 0.1, "bader_charge_of_the_bound_molecule_e": -0.06, "binding_energy_eV": {"r²SCAN+rVV10": -0.99, "rev-vdW-DF2": -0.88, "optB88-vdW": -1.09, "HSE06-D3(BJ)": -1.15, "ωB97M-V": -1.06, "spread": "0.27 eV (27%)"}, "vibrations": "estimated", "desorption": {"log10_prefactor_per_second_at_250_C": 17.1, "log10_rate_constant_per_second": {"r²SCAN+rVV10": [5.3, 7.6, 9.1], "rev-vdW-DF2": [6.7, 8.7, 10.0], "optB88-vdW": [4.1, 6.6, 8.3], "HSE06-D3(BJ)": [3.5, 6.1, 7.8], "ωB97M-V": [4.5, 6.9, 8.6], "spread": [3.2, 2.6, 2.2]}}}, "fastest_reaction_by_r²SCAN+rVV10_at_250_C": {"equation": "O–H* + HfCl₄ → O–HfCl₃* + HCl", "sort": "exchange of its Cl with the face's O–H", "lengths_at_its_top_Å": {"O–H, parting": 1.5, "H–Cl, forming": 1.38, "Hf–O, forming": 2.01}, "reaction_energy_with_the_by_product_in_the_gas_eV": {"r²SCAN+rVV10": 0.36, "rev-vdW-DF2": 0.37, "optB88-vdW": 0.17, "HSE06-D3(BJ)": 0.17, "ωB97M-V": 0.23, "spread": "0.20 eV (56%)"}, "desorption_barrier_of_the_by_product_eV": {"r²SCAN+rVV10": 0.26, "rev-vdW-DF2": 0.23, "optB88-vdW": 0.29, "HSE06-D3(BJ)": 0.27, "ωB97M-V": 0.24, "spread": "0.06 eV (23%)"}, "vibrations": "calculated and from the clean face and estimated", "log10_prefactor_per_second_at_250_C": 13.1}, "other_reactions": [{"equation": "[C₂H₃O₂]* + HfCl₄ → Cl* + [C₂H₃O₂]HfCl₃, where the inhibitor's group is in square brackets", "r²SCAN+rVV10": {"reaction_energy_with_the_by_product_in_the_gas_eV": 0.04}}]}}, "precursor_on_a_layer_with_one_molecule_missing": {"Cu(111)": {"cell": "1.48 nm², with 171 atoms in the slab and its layer, 2×2 k-points and a cutoff of 540 eV", "doubts": ["Some of these results are doubtful; see the notes after them."], "not_searched": ["The products of scission of its Hf–Cl bond didn't keep their bonds as DFT relaxed them."], "whole_molecule": {"held_by": "bonding of its Hf to an inhibitor's O and bonding of its Cl to the face's Cu", "shortest_distances_Å": {"its Cl to the face's Cu": 2.35, "its Hf to an inhibitor's O": 2.06}, "height_of_its_Hf_above_the_undisturbed_layer's_highest_heavy_atom_Å": 0.4, "bader_charge_of_the_bound_molecule_e": -0.04, "binding_energy_eV": {"r²SCAN+rVV10": -2.28, "rev-vdW-DF2": -1.82, "optB88-vdW": -2.08, "spread": "0.46 eV (20%)"}, "vibrations": "estimated", "desorption": {"log10_prefactor_per_second_at_250_C": 16.8, "log10_rate_constant_per_second": {"r²SCAN+rVV10": [-9.6, -4.6, -1.1], "rev-vdW-DF2": [-4.2, -0.1, 2.6], "optB88-vdW": [-7.2, -2.6, 0.5], "spread": [5.4, 4.5, 3.7]}}}, "notes_on_the_results": {"doubts": ["The search moved inhibitors by up to 2.5 Å across the face, and the energies include that. No barrier to those moves was calculated, so the layer may block more than this shows."]}}, "SiOCH": "The cell holds one molecule, so this is the clean surface."}, "comparison": {"about": "These are calculated steps on ideal slabs, and no forecast of whether or where a film grows, even where the methods agree. A rule that we built on such steps called 22 of 50 published cases of selective deposition rightly (44%), where always saying “no selectivity” gets 25. What follows comes from the same states as the rates above. The precursor's uptake is how often an empty site gains it for at least a second. Where the bound molecule stays that long, every collision is assumed to count, less any that a calculated saddle before that state turns back. Otherwise it's the collisions times the chance of its likeliest reaction that leaves its central atom there. It has a range where a product can fall back or carry that atom off, or where the whole molecule, if it ignored its neighbours, would fill most sites but leaves within a second, as the further step that uses that state up takes a second or no time. Where r²SCAN+rVV10 has a by-product leave within that second, its calculated exit is the further step, and gives no range. By our own criterion the inhibitor stays where a lone molecule takes the layer's form within 100 s at 100 Pa, and then can't return to the gas within a second. A form that loses an H to a metal, or an acidic one to a bare metallic nitride's N or a metal's adsorbed O (whose hop to the metal is assumed), stays instead unless it's over 0.2 eV uphill in free energy, with that H adsorbed or gone as H₂ at 0.1 Pa, and always where we lack the H's energy. The layer is then taken to be complete, unless heat removes one of its molecules, or takes one over the top of a scission on a metal (other than a β hydrogen's), within a second, which may only thin it, and the precursor then has no rate. Nor has it where a form that wouldn't last crosses such a top, or loses one of two fragments other than H, sooner than it returns to the gas. Otherwise, where no form stays the surface is taken to be clean, though a few molecules may still break there, and where only another form does, whose layer wasn't calculated, the precursor has no rate. A layer is full by our own cut-off on what a further molecule gains, and a missing molecule's site is as it was before the inhibitor came. Further bonds, cross-links and reactions of a molecule's leftover ligands are left out, and only a few sorts of loss were searched. A form that has given off a by-product is assumed not to return, though on a hydroxylated oxide it might, by taking a neighbouring OH's proton.", "the_inhibitor's_fate": {"Cu(111)": {"note": "These leave out a possible way of decomposing, which wasn't searched.", "r²SCAN+rVV10": ["stays", "stays", "stays"], "rev-vdW-DF2": ["stays", "stays", "stays but may not fill its layer"], "optB88-vdW": ["stays", "stays", "stays"]}, "SiOCH": {"note": "These leave out its decomposition, which has no calculated rate.", "r²SCAN+rVV10": ["stays", "stays", "stays"], "rev-vdW-DF2": ["stays", "stays", "stays"], "optB88-vdW": ["stays", "stays", "stays"], "HSE06-D3(BJ)": ["stays", "stays", "stays"], "ωB97M-V": ["stays", "stays", "stays"]}}, "log10_of_the_precursor's_uptake_on_Cu(111)_over_that_on_SiOCH": {"without the inhibitor": {"r²SCAN+rVV10": ["-2.3 to 0.7", "-4.2 to 1.4", "-5.4 to 1.8"], "rev-vdW-DF2": ["-7.3 to 1.5", "-8.1 to 2.0", "-8.7 to 2.3"], "optB88-vdW": ["-8.0 to 0.1", "-9.0 to 0.5", "-9.5 to 1.0"], "spread": [5.7, 4.8, 4.1]}}, "at_250_C": {"the inhibitor": "By r²SCAN+rVV10, on Cu(111) the inhibitor stays, and on SiOCH it stays. On Cu(111) the layer's form lasts only if the H that it loses is carried off. On Cu(111) H₂O removes a better-held molecule of the layer in about 10^-1 s (C₂H₃O₂* + H₂O → AcOH + OH*, +0.7 eV). What that leaves can differ from the calculated gap. On Cu(111) the layer may decompose far sooner than calculated, by a scission that wasn't searched. On SiOCH the layer that we call full hides only 12% of the face, not counting any groups of the face's own. On SiOCH no rate is given for the layer's loss by heat or H₂O.", "without the inhibitor": "By r²SCAN+rVV10, on Cu(111) the precursor is taken up by reacting (HfCl₄ → HfCl₃* + Cl*), at about 10^-1 s⁻¹, or at about 10^4 s⁻¹ if that product, which can fall back, is used up at once. On SiOCH the precursor is taken up by reacting (O–H* + HfCl₄ → O–HfCl₃* + HCl), at about 10^3 s⁻¹. Its calculated uptake is left undecided between the two by all 3 methods."}}, "run_times": {"about": "Measured hours of all the calculations that this pair draws on, most of which other records share. A card is a GPU.", "programs": ["dft", "dft", "PET-MAD-S 1.6.0", "dft-python", "simple-dftd3 1.7"], "r²SCAN+rVV10": {"core_hours": 885.13}, "rev-vdW-DF2": {"core_hours": 155.72}, "optB88-vdW": {"core_hours": 163.06}, "HSE06-D3(BJ)": {"core_hours": 0.43, "card_hours": 0.14}, "ωB97M-V": {"core_hours": 1.21, "card_hours": 0.3}, "searches, and other runs": {"core_hours": 712.25, "card_hours": 0.27}}}